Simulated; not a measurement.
{"formula": "CaSnS2", "space_group": "P2_1/m", "property": "one free layer's structure and bands, and the energy to peel it off the crystal", "method": {"name": "r²SCAN+rVV10, with HSE06 for the gap that is marked so", "program": "dft", "known_error": "In our tests its exfoliation energies lay within the wide scatter of measurements for three crystals and 35% under the one measurement for a fourth, the gaps of 11 monolayers were on average a fifth narrower than tunnelling spectra give on a substrate (which itself narrows them), and the ionisation energies of three dichalcogenides were within 0.15 eV of the usual values on a substrate, so that with the narrow gaps their affinities came out 0.4 to 0.6 eV too large, while wide-gap BN's ionisation energy was 1.5 eV too small. Those tests were all without HSE06."}, "notes": ["X lies along the layer's a, and Y along its b.", "The layer's other figures leave out spin–orbit coupling.", "The layer was relaxed with about 14 Å of vacuum between its images, keeping its symmetry, and wasn't tested for distortions or unstable vibrations. Its cell is converged to about 0.3% by its stress, with any steps made between relaxations in fixed cells.", "The space group and the ground state are the bulk crystal's, as are the sizes of the errors in the later notes, though their warnings about the method hold for the layer too."], "caution": "Some of these results are doubtful; see the notes after them.", "values": {"exfoliation_energy_meV_per_Å2": 36.7, "exfoliation_energy_meV_per_atom": 76, "layer_band_gap_eV": 1.09, "layer_gap_is_direct": null, "layer_least_direct_gap_eV": 1.18, "layer_least_direct_gap_at": "Y", "layer_band_gap_hse06_eV": 1.39, "layer_band_gap_with_spin_orbit_eV": 1.09, "layer_ionisation_energy_eV": 4.29, "layer_electron_affinity_eV": 3.21, "layer_magnetic_order": "none", "layer_thickness_between_outermost_nuclei_Å": 8.43, "layer_strain_when_freed_percent": {"least": -0.9, "greatest": 0.1}, "layer_spacing_in_the_crystal_Å": 11.37, "shortest_contact_between_layers_Å": 3.17}, "structure": {"free_layer": {"layer_group_in_its_standard_setting": "p2_1/m11", "cell": {"a": 4.02, "b": 4.104, "gamma": 90.0}, "columns": ["element", "x", "y", "height_Å"], "atoms": [["Ca", 0.75, 0.2458, -1.42], ["Ca", 0.25, 0.7542, 1.42], ["Sn", 0.25, 0.7923, -4.214], ["Sn", 0.75, 0.2076, 4.214], ["S", 0.75, 0.2191, -4.111], ["S", 0.25, 0.747, -1.45], ["S", 0.75, 0.253, 1.45], ["S", 0.25, 0.7809, 4.111]], "relaxed_in": "r²SCAN+rVV10"}, "bulk_crystal": {"cell": {"a": 4.143, "b": 4.018, "c": 11.428, "beta": 95.87}, "sites": [["Ca", "2e", 0.2125, 0.25, 0.3777], ["Sn", "2e", 0.3073, 0.25, 0.8788], ["S", "2e", 0.1053, 0.25, 0.1388], ["S", "2e", 0.2886, 0.25, 0.6279]], "relaxed_in": "r²SCAN+rVV10", "starting_structure": "a calculated one from the Open Quantum Materials Database"}}, "ground_state": {"method": "r²SCAN+rVV10", "program": "dft", "energy_above_hull_meV_per_atom": 51, "magnetic_order": "none"}, "notes_on_the_results": {"notes": ["The layer's gap comes out indirect, with its valence top at Y and its conduction bottom at Γ, but by under 0.1 eV, too little for the method to settle.", "In HSE06, by the DFT code, at the same positions and without spin–orbit coupling, the layer's gap is 1.39 eV, direct or nearly so. The crystal's gap in HSE06 is 0.84 eV.", "In the DFT code's r²SCAN+rVV10, the layer's gap is 1.09 eV with spin–orbit coupling and 1.09 eV without.", "The shortest contact between the crystal's layers is Sn–S, which may be partly a chemical bond, unlike those in the van der Waals crystals of our tests.", "The remaining notes are on the crystal's structure and ground state.", "Another structure of this formula, one built by analogy with a form of BaSnS₂, in space group P2_1/c, lies 9 meV per atom below the crystal.", "At its size, the gap in r²SCAN+rVV10 is typically 20 to 40% too narrow, by our tests, and can be under half the real one."]}, "run_times": {"this_property": ["r²SCAN+rVV10 single point, 7 runs (8 atoms): from 12 s (25 k-points, cell with vacuum) to 31 s (256 k-points) on 4 vCPUs (AMD EPYC), summing to 2.5 min.", "r²SCAN+rVV10 single point, 3 runs (8 atoms, 256 k-points): 10 to 14 s each on 16 vCPUs (AMD EPYC), summing to 35 s.", "r²SCAN+rVV10 relaxation in a fixed cell, 4 runs (8 atoms, 64 k-points, cell with vacuum): from 10 s (4 steps) to 12 s (7 steps) on 16 vCPUs (AMD EPYC), summing to 44 s.", "r²SCAN+rVV10 single point with band energies, 2 runs (8 atoms, bands at 68 k-points, cell with vacuum): 10 s (36 k-points) and 11 s (30 k-points) on 16 vCPUs (AMD EPYC).", "r²SCAN+rVV10 single point with band energies, 2 runs (8 atoms, bands at 20 k-points, cell with vacuum): 18 s (30 k-points) and 21 s (36 k-points) on 4 vCPUs (AMD EPYC).", "HSE06 single point with band energies (8 atoms, 50 k-points, bands at 5 k-points): 39 s on 32 vCPUs (AMD EPYC).", "HSE06 single point with band energies (8 atoms, 105 k-points, bands at 4 k-points): 27 s on 16 vCPUs (AMD EPYC).", "r²SCAN+rVV10+SOC single point with band energies (8 atoms, 25 k-points, bands at 11 k-points, cell with vacuum): 20 s on 16 vCPUs (AMD EPYC).", "Together these used 72 vCPU-minutes."]}}